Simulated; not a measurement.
{"formula": "Fe5O2F8", "space_group": "P2_1/c", "property": "magnetic ground state among collinear orders", "method": {"name": "r²SCAN+U (U = 2.5 eV on Fe)", "program": "dft", "known_error": "On oxides and halides with a U in our tests, it told rightly whether a magnet has a net moment or is an antiferromagnet in 158 of 184, missed measured ordered moments by 0.3 μB on average, and gave an order to 10 of 11 that really have none. Its competing phases and elements may have used any of our builds. Put on one zero, their energies agreed within 0.13 meV per atom in nine of ten, but about one magnetic run in fifty ended in another state."}, "notes": ["The moments are spins alone, and a site's is that within a sphere whose radius is about 0.4 of its atom's shortest bond.", "A label such as Fe1 counts that element's sites, in the structure's order.", "In our tests on five chlorides and bromides, the gap in r²SCAN with a U was up to 1.5 eV too narrow. We have tested no fluoride, whose gap may be several eV too narrow."], "caution": "Some of these results are doubtful; see the notes after them.", "structure": {"cell": {"a": 7.841, "b": 4.675, "c": 10.768, "beta": 116.95}, "sites": [["Fe", "2a", 0, 0, 0], ["Fe", "4e", 0.1992, 0.0344, 0.7812], ["Fe", "4e", 0.3749, 0.0163, 0.5886], ["O", "4e", 0.1752, 0.2049, 0.6207], ["F", "4e", 0.0043, 0.7262, 0.683], ["F", "4e", 0.2256, 0.6741, 0.4565], ["F", "4e", 0.391, 0.1974, 0.4133], ["F", "4e", 0.4048, 0.7062, 0.278]], "relaxed_in": "r²SCAN+U (U = 2.5 eV on Fe)", "starting_structure": "a calculated one from the Alexandria database"}, "values": {"magnetic_order": "ferrimagnetic", "kind_of_order_is_decided_in_this_method": true, "net_moment_μB_per_formula_unit": 2.0, "magnetisation_T": 0.13, "site_moments_μB": {"Fe1": 3.35, "Fe2": -3.88, "Fe3": 3.37, "O": -0.15, "F1": -0.09, "F4": -0.04}, "list_of_orders": [{"order": "the ground state's order (spins opposed in all of the Fe2–Fe3 pairs at 2.99 Å, none of the Fe3–Fe3 pairs at 3.31 Å, all of the Fe1–Fe2 pairs at 3.37 Å, all at 3.51 Å, all of the Fe2–Fe3 pairs at 3.74 Å and all at 3.85 Å)", "energy_meV_per_magnetic_atom": -84}, {"order": "spins opposed in all of the Fe2–Fe3 pairs at 2.99 Å, all of the Fe3–Fe3 pairs at 3.31 Å, none of the Fe1–Fe2 pairs at 3.37 Å, all at 3.51 Å, all of the Fe2–Fe3 pairs at 3.74 Å and all at 3.85 Å", "energy_meV_per_magnetic_atom": -83}, {"order": "spins opposed in none of the Fe2–Fe3 pairs at 2.99 Å, none of the Fe3–Fe3 pairs at 3.31 Å, none of the Fe1–Fe2 pairs at 3.37 Å, all at 3.51 Å, all of the Fe2–Fe3 pairs at 3.74 Å and all at 3.85 Å", "energy_meV_per_magnetic_atom": -81}, {"order": "parallel spins", "energy_meV_per_magnetic_atom": 0}]}, "ground_state": {"method": "r²SCAN+U", "program": "dft", "energy_above_hull_meV_per_atom": 47}, "notes_on_the_results": {"notes": ["By their coarse meshes of k-points, the list's energies can be several meV off.", "Spins are opposed in all of the Fe2–Fe3 pairs at 2.97 Å and in none of the Fe3–Fe3 pairs at 3.30 Å. The pairs that F bridges at over 140° are Fe–F–Fe at 3.92 Å (141°), all opposed.", "This is the lowest state found from 86 collinear starts. The list's distances and energies, per Fe, are from rougher runs with fewer k-points, on the structure relaxed from parallel spins. With the two compared states relaxed and with the full k-points, this state lies 90 meV per Fe below parallel spins. The list leaves out further states, from −78 up.", "The electrons with a U may settle in several states, and this is the lowest that a search found in this cell."]}}